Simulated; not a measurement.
{"formula": "K3La(AsO4)2", "space_group": "P2_1", "property": "dielectric response", "method": {"name": "r²SCAN perturbation theory, at 0 K", "program": "dft", "known_error": "In our tests against measurements, in r²SCAN, electronic permittivities of main-group and closed-shell compounds were typically 4% too high (65 crystals), and static ones under 20 were 4% off (85, mostly measured at room temperature)."}, "notes": ["The indices and the reflectance, at normal incidence, hold well below the gap and above the vibrations, and the polarisability is by Clausius and Mossotti's relation. A single permittivity is a mean over directions, and the single index and the reflectance follow from the mean electronic permittivity. The principal indices are listed lowest first, and the birefringence is their spread.", "Tensors have x along a and y in the plane of a and b, and a Born tensor is that of the atom at its site's listed position, with a row for each direction of the field. An element's sites are numbered in the structure's order.", "The listed frequencies are harmonic, at Γ and transverse, with each degenerate set given once. Stability away from Γ wasn't calculated.", "The static permittivity is for a cell that keeps its shape, so it leaves out any part from a piezoelectric strain.", "The remaining notes are on the crystal's structure and ground state.", "The gap in r²SCAN is typically 20 to 30% too narrow, by our tests."], "values": {"static_permittivity": 10.7, "electronic_permittivity": 2.89, "ionic_permittivity": 7.83, "refractive_index": 1.7, "principal_refractive_indices": [1.667, 1.714, 1.717], "birefringence": 0.05, "reflectance_below_the_gap": 0.067, "electronic_polarisability_Å3_per_formula_unit": 20.5, "static_permittivity_tensor": [[7.7, 0, -0.52], [0, 12.8, 0], [-0.52, 0, 11.6]], "electronic_permittivity_tensor": [[2.78, 0, 0.01], [0, 2.94, 0], [0.01, 0, 2.95]], "born_charges_e": [{"site": "K1", "mean": 1.25, "tensor": [[1.37, 0.03, 0.07], [0.01, 1.16, -0.02], [0.06, -0.02, 1.21]]}, {"site": "K2", "mean": 1.21, "tensor": [[1.37, 0.02, 0.04], [0, 1.14, 0], [0.02, 0, 1.11]]}, {"site": "K3", "mean": 1.18, "tensor": [[1.22, 0, 0.01], [-0.01, 1.15, -0.01], [0.03, 0.01, 1.18]]}, {"site": "La", "mean": 4.19, "tensor": [[3.48, 0.08, 0.07], [-0.08, 4.47, 0.02], [0.19, 0.05, 4.63]]}, {"site": "As1", "mean": 3.5, "tensor": [[3.29, 0.03, 0.01], [-0.04, 3.62, -0.05], [0.1, 0.02, 3.59]]}, {"site": "As2", "mean": 3.07, "tensor": [[2.5, -0.02, -0.04], [0.1, 3.48, 0], [-0.26, 0.01, 3.22]]}, {"site": "O1", "mean": -1.62, "tensor": [[-2.26, -0.05, 0.02], [-0.03, -1.28, 0.02], [-0.03, 0.01, -1.32]]}, {"site": "O2", "mean": -1.68, "tensor": [[-1.59, -0.01, -0.18], [-0.04, -1.26, -0.11], [0.03, -0.07, -2.17]]}, {"site": "O3", "mean": -1.75, "tensor": [[-1.59, -0.01, 0.07], [-0.14, -2.15, -0.49], [0, -0.54, -1.5]]}, {"site": "O4", "mean": -1.79, "tensor": [[-1.38, 0.2, 0.04], [0.3, -2.42, 0.57], [-0.08, 0.61, -1.57]]}, {"site": "O5", "mean": -1.92, "tensor": [[-1.53, 0.01, 0.59], [0.01, -1.32, 0.01], [0.68, -0.02, -2.91]]}, {"site": "O6", "mean": -1.97, "tensor": [[-1.56, -0.52, -0.41], [-0.75, -2.53, -0.82], [-0.46, -0.73, -1.82]]}, {"site": "O7", "mean": -1.98, "tensor": [[-1.58, 0.59, -0.45], [0.77, -2.53, 0.88], [-0.5, 0.79, -1.84]]}, {"site": "O8", "mean": -1.69, "tensor": [[-1.73, 0.15, 0.16], [0.18, -1.54, 0.22], [0.21, 0.22, -1.8]]}], "infrared_active_frequencies_cm-1": [45, 62, 64, 66, 71, 79, 82, 85, 86, 91, 99, 100, 103, 109, 112, 113, 115, 117, 120, 125, 129, 130, 133, 137, 138, 140, 142, 142, 145, 147, 152, 158, 159, 163, 165, 167, 167, 177, 180, 187, 190, 192, 195, 208, 209, 294, 303, 311, 317, 318, 333, 345, 353, 362, 370, 380, 382, 392, 392, 393, 400, 410, 423, 431, 453, 775, 775, 778, 793, 796, 798, 807, 811, 817, 819, 822, 833, 854, 862, 871, 879], "permittivity_that_each_adds": [0.06, 0.01, 0.04, 0.24, 0.15, 0.0, 0.27, 0.73, 0.09, 0.03, 0.21, 0.01, 0.19, 0.0, 0.05, 0.01, 0.17, 0.07, 0.0, 0.35, 0.02, 0.09, 0.01, 0.1, 0.23, 0.03, 0.25, 0.58, 0.09, 0.34, 0.54, 0.31, 0.01, 0.02, 0.02, 0.22, 0.15, 0.16, 0.02, 0.03, 0.04, 0.25, 0.39, 0.02, 0.02, 0.01, 0.05, 0.04, 0.01, 0.0, 0.0, 0.0, 0.04, 0.09, 0.1, 0.14, 0.05, 0.01, 0.02, 0.01, 0.01, 0.0, 0.08, 0.07, 0.0, 0.13, 0.0, 0.01, 0.02, 0.04, 0.14, 0.02, 0.02, 0.0, 0.02, 0.0, 0.04, 0.0, 0.03, 0.0, 0.0], "other_optical_frequencies_cm-1": [], "highest_polar_longitudinal_frequency_cm-1": 893}, "structure": {"cell": {"a": 7.618, "b": 5.882, "c": 9.945, "beta": 91.32}, "sites": [["K", "2a", 0.0089, 0, 0.1926], ["K", "2a", 0.1407, 0.5114, 0.4074], ["K", "2a", 0.3058, 0.9882, 0.917], ["La", "2a", 0.4907, 0.4843, 0.7089], ["As", "2a", 0.2559, 0.4874, 0.0842], ["As", "2a", 0.301, 0.0144, 0.574], ["O", "2a", 0.0385, 0.4735, 0.0995], ["O", "2a", 0.2093, 0.9926, 0.4179], ["O", "2a", 0.2218, 0.2439, 0.6559], ["O", "2a", 0.2616, 0.7776, 0.6645], ["O", "2a", 0.318, 0.4833, 0.9217], ["O", "2a", 0.3336, 0.73, 0.1564], ["O", "2a", 0.3505, 0.2624, 0.1647], ["O", "2a", 0.4831, 0.5701, 0.449]], "relaxed_in": "r²SCAN", "starting_structure": "a calculated one from the Materials Project"}, "ground_state": {"method": "r²SCAN", "program": "dft", "energy_above_hull_meV_per_atom": 0, "magnetic_order": "none"}, "notes_on_the_results": {"notes": ["Of the 7.83 that the ions add to the mean permittivity, 0.73 comes from the vibration at 85 cm⁻¹ (kinetic energy 69% K and 19% O). The lowest vibration that adds 0.1 or more is at 66 cm⁻¹ (81% O and 12% K), and adds 0.24. The polar vibrations' mean frequency, weighted by what each adds and taken over inverse squares, is 124 cm⁻¹. That leaves out those under 64 cm⁻¹, which together add only 0.07.", "The lowest optical vibration's kinetic energy is 50% O, 20% La, 19% K and 12% As, and the highest one's 83% O and 17% As."]}, "run_times": {"this_property": ["r²SCAN DFPT Γ-point phonons, permittivity and Born charges with their ground state (28 atoms, 24 k-points, 32-point k-mesh for the field's response in a reduced basis): 53 min on 16 vCPUs (Intel Xeon)."]}}